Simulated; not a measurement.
{"formula": "NbSe2", "space_group": "P6_3/mmc", "property": "surface energy and work function", "of": {"face": "(0 0 0 1)", "termination": "Se, with Nb at 1.67 Å beneath it as cut"}, "method": {"name": "r²SCAN+rVV10 on a slab", "program": "dft", "known_error": "In our r²SCAN tests on four faces of Fe and Ni, work functions were 0.25 to 1.0 eV too low, and Fe's mean surface energy matched measurement; other magnets' are untested."}, "notes": ["The slab was started in the crystal's magnetic order, and no other was tried at the face.", "The surface stress is rough: in our test on one face of a metal, it went from 0.8 to 1.9 N/m with the mesh and the thickness.", "Layers, chains or molecules can stay where the learned potential left them, with forces under the limit, so the outer atoms' moves are unsure.", "The moments are sizes, for each element's outermost atoms, however deep those lie. Each is within a sphere whose radius is about 0.4 of its atom's shortest bond, so a change in that bond at the face changes the value by that alone.", "The cut breaks no bond between nearest neighbours.", "The slab is bare and stoichiometric. A learned potential (PET-OMat) chose its cut and starting positions, from which r²SCAN+rVV10 relaxed it. A reconstruction may have been missed, and no other thickness was tried.", "The remaining notes are on the crystal's structure and ground state.", "r²SCAN+rVV10 can give a metal moments that are too large, or that the real one lacks, and can choose the wrong order."], "caution": "The crystal's structure or ground state is in some doubt; see the notes after the results.", "values": {"surface_energy_J_per_m2": 0.19, "cleavage_energy_meV_per_A2": 23.5, "work_function_eV": 5.64, "tensile_surface_stress_averaged_over_directions_N_per_m": 0.1, "outer_atoms_move_out_from_slab_middle_A": {"Se": 0.01}, "moment_within_spheres_of_topmost_atoms_μB": {"Nb": 0.55}, "their_moment_within_spheres_in_the_crystal_μB": {"Nb": 0.52}}, "structure": {"cell": {"a": 3.475, "c": 12.811}, "sites": [["Nb", "2b", 0, 0, 0.25], ["Se", "4f", "1/3", "2/3", 0.12]], "relaxed_in": "r²SCAN+rVV10", "starting_structure": "a measured one from the Crystallography Open Database", "slab": {"atoms": 6, "thickness_A": 12.8, "surface_cell": {"a": 3.48, "b": 3.48, "gamma": 120.0}}}, "measured": ["The measured work function is 5.9 eV, on the (001) face (quoted by Luo et al., Nature Communications, 2024).", "A measured value depends on the face, and on how clean and flat the surface was."], "ground_state": {"method": "r²SCAN+rVV10", "program": "dft", "energy_above_hull_meV_per_atom": 0, "magnetic_order": "ferromagnetic", "kind_of_order_is_decided_in_this_method": false}, "notes_on_the_results": {"notes": ["The remaining notes are on the crystal's structure and ground state.", "The magnetic order is undecided, since the lowest states are too close to rank with confidence.", "The gap depends on the order: in r²SCAN+rVV10 and on the same k-points, another state, with opposed spins and no net moment, has a gap of 0.22 eV."]}, "run_times": {"this_property": ["The learned potential PET-OMat, first guess at the structure, which DFT may not use (6 atoms): 9 s on 4 vCPUs (AMD EPYC).", "The learned potential PET-OMat, screening and relaxations of candidate slabs (at most 96 atoms, 14 faces): 3.2 min on 16 vCPUs (AMD EPYC).", "r²SCAN+rVV10 relaxation in a fixed cell (6 atoms, 121 k-points, spin-polarised, cell with vacuum, 4 steps): 7 s on 16 vCPUs (AMD EPYC).", "r²SCAN+rVV10 single point (6 atoms, 256 k-points, spin-polarised, cell with vacuum): 16 s on 4 vCPUs (AMD EPYC).", "r²SCAN+rVV10 single point (6 atoms, 1,536 k-points, spin-polarised): 11 s on 16 vCPUs (AMD EPYC).", "Together these used 57 vCPU-minutes."]}}